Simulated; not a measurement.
{"material": "amorphous Si₈₁H₇N₇C₅ at 2.258 g/cm³", "nominal_atomic_percent": {"C": 5.0, "H": 7.0, "N": 7.0, "Si": 81.0}, "how_its_cells_were_made": "Learned potentials (NEPs) cooled 6 melts of about 105 atoms (starting temperature 2300 to 2800 K) at 5.2 to 24 K/ps, at the stated density. Of several coolings of each, the amorphous one of lowest energy was annealed by the learned potential PET-MAD. The amorphous ones were 3 from NEP89 and 3 from the NEP fitted to PBEsol. VASP, in r²SCAN+rVV10 without spin, then relaxed each glass's atoms at 0 K. Springs hindered gas molecules from forming while it was hot. The density is an input. So fast a quench leaves far more dangling bonds than a real film has, and the composition may really crystallise or unmix.", "cell": "Number 5 of 6. One cell's values scatter about the glass's.", "atoms_in_the_cell": {"C": 5, "H": 8, "N": 8, "Si": 87}, "structure": {"method": "A learned potential's quench, last relaxed in r²SCAN+rVV10 by our DFT code.", "cubic_cell_side_angstrom": 12.449, "positions_angstrom": {"C": [[9.58, 6.49, 6.41], [12.34, 7.38, 1.54], [6.36, 0.54, 3.67], [10.93, 4.81, 1.77], [0.14, 5.19, 5.89]], "H": [[9.88, 10.15, 4.98], [9.82, 1.6, 3.77], [8.44, 1.31, 5.26], [11.93, 9.37, 4.43], [9.37, 1.76, 8.95], [10.27, 10.53, 1.06], [10.19, 12.05, 8.77], [2.25, 3.81, 5.27]], "N": [[12.34, 8.33, 0.71], [1.41, 7.96, 5.5], [0.18, 3.15, 3.69], [1.45, 5.71, 3.54], [1.35, 5.02, 0.67], [10.03, 4.27, 4.57], [11.47, 6.76, 4.18], [10.2, 2.06, 2.95]], "Si": [[4.87, 2.0, 11.76], [10.53, 11.93, 10.22], [5.24, 12.04, 2.38], [4.75, 7.32, 7.03], [7.57, 8.58, 9.24], [4.64, 6.72, 3.07], [6.02, 6.62, 0.13], [5.59, 10.8, 0.31], [7.48, 5.84, 1.74], [10.97, 9.72, 10.58], [3.69, 11.68, 5.72], [2.39, 7.84, 6.98], [8.16, 6.58, 5.09], [7.0, 0.16, 9.42], [7.97, 9.45, 7.08], [6.54, 8.13, 5.72], [6.54, 3.41, 10.82], [10.23, 2.55, 9.89], [0.36, 9.52, 12.02], [1.45, 6.27, 1.88], [0.75, 11.09, 1.44], [6.38, 2.39, 8.66], [5.23, 8.86, 8.79], [4.69, 8.59, 0.26], [3.8, 8.45, 10.57], [7.06, 11.63, 7.21], [9.41, 6.49, 11.4], [9.89, 8.15, 7.2], [10.44, 1.1, 1.52], [5.88, 5.6, 10.48], [4.13, 3.21, 8.27], [9.26, 10.94, 3.88], [9.31, 4.93, 0.69], [4.66, 5.07, 1.24], [8.35, 1.33, 0.54], [3.06, 7.89, 1.83], [1.08, 4.32, 4.52], [7.92, 9.53, 2.55], [8.45, 12.17, 11.32], [2.07, 9.96, 10.32], [1.36, 1.83, 3.57], [8.92, 8.78, 11.22], [1.63, 0.88, 1.43], [4.09, 1.52, 1.52], [2.81, 4.83, 12.13], [0.61, 4.42, 7.54], [7.72, 0.04, 4.91], [8.74, 3.19, 11.67], [4.72, 4.7, 4.37], [8.75, 7.37, 2.91], [3.64, 2.69, 3.56], [4.75, 11.06, 7.76], [5.85, 8.82, 3.6], [12.05, 1.19, 10.59], [4.15, 10.52, 3.72], [1.71, 0.81, 5.69], [12.18, 4.4, 0.35], [3.53, 6.15, 10.25], [10.95, 3.55, 3.24], [7.85, 10.24, 0.22], [11.05, 4.42, 8.83], [1.75, 1.32, 9.55], [7.36, 3.87, 6.97], [3.27, 11.89, 9.6], [9.09, 5.28, 7.82], [1.98, 2.39, 7.48], [6.56, 4.08, 2.97], [3.11, 3.0, 10.56], [7.92, 6.28, 9.57], [2.14, 9.8, 2.8], [5.15, 12.26, 10.91], [6.69, 1.78, 2.28], [0.55, 7.23, 10.11], [12.29, 1.99, 0.31], [8.23, 4.22, 4.74], [5.04, 1.26, 4.96], [1.28, 9.59, 8.15], [10.92, 6.63, 2.53], [10.91, 11.35, 2.14], [10.85, 5.62, 5.36], [11.68, 8.55, 8.69], [1.92, 6.12, 8.55], [5.14, 4.9, 6.81], [0.93, 9.48, 4.74], [11.49, 5.61, 10.8], [0.63, 6.63, 4.79], [1.33, 11.11, 6.35]]}}, "density": {"method": "It's an input.", "g_per_cm3": 2.26}, "pressure": {"method": "The static pressure at that density, in r²SCAN+rVV10 by our DFT code.", "known_error": "It was within 1.5 GPa of VASP's in 19 films. It depends on the quench, and isn't a prediction of a deposited film's stress.", "gpa": -1.3}, "thermal_conductivity": {"method": "Calculated by the harmonic theory of Allen and Feldman, in r²SCAN+rVV10 without spin, by our plane-wave PAW DFT code. That relaxed the cell's atoms again at its volume, to 0.003 eV/Å, and found its force constants by perturbation theory, at 500 eV and the k-point (¼, ¼, ¼). They were interpolated to 4×4×4 wavevectors. The long-ranged forces of the Born charges are left out in this cell, where the filled and empty levels at that k-point, which may be a defect's, lie within 0.5 eV, and the levels there are smeared by 0.05 eV. A mode's diffusivity sums its couplings to the others by the heat flux, and we gave that sum's delta function a Gaussian's standard deviation of 1.1 meV, which is four spacings of the lower half of the modes. The modes have Bose–Einstein statistics, and the structure is frozen at every temperature. Anharmonicity, the long free paths of sound waves, any electrons' heat and a film's interfaces are left out.", "known_error": "It failed its check, and can read far too low. For 17 films of silicon nitride, silicon and carbon at room temperature, it gave a median 0.7 of the measured value, and 0.4 to 1.0 for eight in ten. It told them apart no better than one constant does. Hydrogenated silicon came out at a third of the measured value, and a bulk diamond-like carbon at under a tenth. Three carbon films read 0.8 to 1.5 at room temperature, and 0.4 to 0.9 at 100 K.", "cautions": ["Some of these results are doubtful; see the notes after them."], "at_300_k_w_per_m_k": 0.694, "along_x_y_and_z_at_300_k_w_per_m_k": [0.715, 0.665, 0.703], "by_temperature_w_per_m_k": {"100 K": 0.408, "150 K": 0.541, "200 K": 0.619, "250 K": 0.665, "300 K": 0.694, "400 K": 0.727, "500 K": 0.743, "600 K": 0.752}, "notes_on_the_results": {"cautions": ["In this cell, halving or doubling the Gaussian changes the value at 100 K by 16%."]}}, "run_times": ["r²SCAN+rVV10 relaxation, perturbation theory and Allen–Feldman sums in our DFT code (108 atoms): 1,765 s on 16 vCPUs (AMD EPYC)."]}